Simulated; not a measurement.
{"formula": "Y5Ir2In4", "space_group": "Pbam", "property": "relaxed structure and formation energy", "method": {"name": "r²SCAN", "program": "dft", "known_error": "On alloys and other crystals with few anions or none in our tests, it missed measured formation enthalpies by 0.05 eV per atom and volumes by 1.5% on average. Its competing phases and elements may have used one too. Put on one zero, their energies agreed within 0.13 meV per atom in nine of ten, but about one magnetic run in fifty ended in another state."}, "notes": ["A learned potential took the relaxation's first steps, and DFT finished it. No distortion of lower symmetry was looked for, except any that an order of spins or orbitals brings, so the crystal may be unstable against one.", "The values with spin–orbit coupling rest on a further run, with no atom moved. All the others leave it out.", "The hull is built from a list of measured and predicted phases of these elements, in the same method. Most of those were relaxed by a learned potential and then loosely by DFT, which in a few left the potential's cell as it was.", "In our tests the cohesive energies of 22 transition metals missed by 0.4 eV per atom on average, and a compound carries its elements' errors in proportion.", "The states at the Fermi level are averaged over about 0.1 eV.", "A label such as Y1 counts that element's sites, in the structure's order.", "The formation energy is relative to hcp Y (ferromagnetic in r²SCAN, unlike the real metal; the moments lower it by about 40 meV per atom), fcc Ir and tetragonal In.", "Our list of phases has no other structure of this formula, so none was compared."], "values": {"formation_energy_eV_per_atom": -0.783, "energy_above_hull_meV_per_atom": 0, "cohesive_energy_eV_per_atom": 4.82, "band_gap_eV": 0.0, "states_at_fermi_level_per_eV_per_atom": 0.53, "unenhanced_sommerfeld_coefficient_mJ_per_K2_per_mol_of_atoms": 1.24, "density_g_per_cm3": 8.05, "volume_Å3_per_atom": 24.15, "magnetic_order": "none", "formation_energy_with_spin_orbit_eV_per_atom": -0.776, "band_gap_with_spin_orbit_eV": 0.0, "states_at_fermi_level_with_spin_orbit_per_eV_per_atom": 0.54, "dimensions_of_bonding": 3, "is_polar": false, "nearest_neighbours_Å": {"Y–Ir": 2.79, "Ir–In": 2.89, "Y–In": 3.19}, "neighbours": {"Y1": "8 In (4 at 3.21 and 4 at 3.32 Å) and 4 Y (2 at 3.50 and 2 at 3.64 Å) [cuboctahedron]", "Y2": "2 Ir at 2.79 Å (81° apart), 6 In (2 at 3.19, 2 at 3.30 and 2 at 3.47 Å) and 5 Y at 3.50 to 3.69 Å", "Y3": "4 Ir (2 at 2.89 and 2 at 2.98 Å), 6 In (2 at 3.32, 2 at 3.35 and 2 at 3.37 Å) and 3 Y (1 at 3.59 and 2 at 3.64 Å)", "Ir": "6 Y (2 at 2.79, 2 at 2.89 and 2 at 2.98 Å) and 3 In (1 at 2.89, 1 at 2.92 and 1 at 3.44 Å)", "In1": "2 Ir at 2.89 and 3.44 Å, 3 In (1 at 3.27 and 2 at 3.64 Å) and 8 Y (2 at 3.30, 4 at 3.32 and 2 at 3.37 Å)", "In2": "1 Ir at 2.92 Å, 8 Y at 3.19 to 3.47 Å and 3 In (1 at 3.27 and 2 at 3.64 Å) [distorted anticuboctahedron]"}, "shortest_distances_of_other_pairs_Å": {"Ir–Ir": 3.64}, "lowest_mixture_of_other_formulas": [{"formula": "Y11Ir4In9", "space_group": "Cmmm", "share_of_atoms": 0.935, "formation_energy_eV_per_atom": -0.774, "structure_is_from": "Alexandria"}, {"formula": "Y2Ir2In", "space_group": "Immm", "share_of_atoms": 0.065, "formation_energy_eV_per_atom": -0.849, "structure_is_from": "OQMD"}], "energy_above_that_mixture_meV_per_atom": -5}, "structure": {"cell": {"a": 8.046, "b": 18.148, "c": 3.638}, "sites": [["Y", "2a", 0, 0, 0], ["Y", "4g", 0.1132, 0.4117, 0], ["Y", "4g", 0.2398, 0.2219, 0], ["Ir", "4h", 0.0129, 0.3041, 0.5], ["In", "4h", 0.0728, 0.8505, 0.5], ["In", "4h", 0.2093, 0.5687, 0.5]], "relaxed_in": "r²SCAN", "before_relaxation": {"source": "a calculated one from the Materials Cloud three-dimensional crystals database, as copied in the data set Massive Atomic Diversity", "space_group": "Pbam", "cell": {"a": 7.922, "b": 17.951, "c": 3.605}, "sites": [["Y", "2a", 0, 0, 0], ["Y", "4g", 0.1155, 0.4126, 0], ["Y", "4g", 0.2418, 0.2216, 0], ["Ir", "4h", 0.0167, 0.3043, 0.5], ["In", "4h", 0.0719, 0.8509, 0.5], ["In", "4h", 0.2093, 0.5685, 0.5]]}}, "notes_on_the_results": {"notes": ["No lower state came from starting with parallel spins."]}, "run_times": {"relaxation_and_ground_state": ["The learned potential PET-MAD, first guess at the structure, which DFT may not use (22 atoms): 18 s on 4 vCPUs (Intel Xeon).", "r²SCAN single point, 2 runs (22 atoms): 15 s (64 k-points, light settings) and 46 s (20 k-points, spin-polarised) on 4 vCPUs (AMD EPYC).", "r²SCAN single point, 3 runs (22 atoms): from 16 s to 20 s (both of those: 64 k-points, spin-polarised, light settings) on 16 vCPUs (AMD EPYC), summing to 54 s.", "r²SCAN relaxation, 2 runs (22 atoms, 4 steps): 21 s (80 k-points) and 36 s (180 k-points) on 16 vCPUs (AMD EPYC).", "r²SCAN single point with band energies (22 atoms, 96 k-points, bands at 118 k-points): 42 s on 16 vCPUs (AMD EPYC).", "r²SCAN single point with density of states (22 atoms, 32 k-points, 256-point k-mesh for the density of states): 17 s on 16 vCPUs (AMD EPYC).", "r²SCAN+SOC single point with density of states (22 atoms, 32 k-points, 256-point k-mesh for the density of states): 74 s on 16 vCPUs (AMD EPYC).", "Together these used 70 vCPU-minutes."]}}